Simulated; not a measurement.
{"formula": "HfZr2Pd2Cu2As4", "space_group": "Pm", "property": "plasma frequency and Fermi velocity", "method": {"name": "r²SCAN", "program": "The DFT code and BoltzTraP2 26.3.1", "known_error": "In our tests on 28 metals, its plasma frequencies missed the measured ones by 13% in the median and were mostly too high, most of all in the magnets Fe and FeSn, at 1.7 and 2.6 times the measured."}, "notes": ["BoltzTraP2 interpolated the bands from 280 irreducible k-points. The sums over the Fermi surface are at 300 K, without spin–orbit coupling. The plasma frequency is Drude's, unscreened. All electrons are taken to have one mean free path λ, which isn't calculated. Correlations that make electrons heavier are left out."], "values": {"plasma_frequency_eV": 2.12, "rms_fermi_velocity_1e5_m_per_s": 2.82, "resistivity_times_mean_free_path_1e-16_ohm_m2": 33.1, "lowest_plasma_frequency_eV": 1.92, "highest_plasma_frequency_eV": 2.4, "resistivity_times_mean_free_path_along_best_axis_1e-16_ohm_m2": 27.8, "resistivity_times_mean_free_path_along_worst_axis_1e-16_ohm_m2": 37.0}, "structure": {"cell": {"a": 6.553, "b": 3.88, "c": 7.633, "beta": 90.84}, "sites": [["Hf", "1a", 0, 0, 0], ["Zr", "1b", 0.0759, 0.5, 0.3538], ["Zr", "1b", 0.575, 0.5, 0.4914], ["Pd", "1a", 0.3851, 0, 0.2325], ["Pd", "1b", 0.6885, 0.5, 0.1026], ["Cu", "1a", 0.9198, 0, 0.6279], ["Cu", "1b", 0.1696, 0.5, 0.7402], ["As", "1a", 0.2889, 0, 0.5671], ["As", "1a", 0.7833, 0, 0.3157], ["As", "1b", 0.2927, 0.5, 0.0366], ["As", "1b", 0.7875, 0.5, 0.7901]], "relaxed_in": "r²SCAN", "starting_structure": "a calculated one from the Open Quantum Materials Database"}, "ground_state": {"method": "r²SCAN", "program": "dft", "energy_above_hull_meV_per_atom": 73, "magnetic_order": "none"}, "notes_on_the_results": {"notes": ["The plasma frequency is 2.40 eV at 18° from the normal to the ab plane, 2.01 at 18° from a and 1.92 along b, with a root mean square of 2.12. On their own k-mesh, these sums have 0.38 states per eV and atom at the Fermi level.", "The resistivity times λ is 27.8 × 10⁻¹⁶ Ω m² at 12° from the normal to the ab plane, 36.4 along b and 37.0 at 12° from a, with a harmonic mean of 33.1."]}, "run_times": {"this_property": ["r²SCAN single point with band energies, 3 runs (11 atoms, 240 k-points): from 35 s (bands at 105 k-points) to 42 s (bands at 280 k-points) on 16 vCPUs, summing to 1.9 min.", "BoltzTraP2, band interpolation and Boltzmann transport, 2 runs (11 atoms): 3 s (4 bands, 105 irreducible k-points) and 3 s (3 bands, 280 irreducible k-points) on 4 vCPUs (AMD EPYC).", "Together these used 31 vCPU-minutes."]}}